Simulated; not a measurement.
{"formula": "Zr4AuGeC2", "space_group": "P-6m2", "property": "orbital make-up of the electronic states", "method": {"name": "r²SCAN, with Löwdin's projections of the states", "program": "our DFT code", "known_error": "In our tests on 61 crystals, our DFT code and VASP agreed within 0.05 eV on a centre and 1 point on a share nine times in ten, but another choice of orbitals often changes a share by 10 to 60% of itself, and typically moves a centre by 0.1 eV, or by 0.3 for an early metal's d and 0.7 for a metal's p."}, "notes": ["Our DFT code projects the states on free atoms' orbitals, made orthogonal by Löwdin's method, and our own script averages over energy, so counts and shares are approximate.", "A shell's centre is the mean energy of the middle 80% of its filled states, over all its element's atoms, and its marks are the means around their 10% and 90% points. Its count includes its share of the bonds, so a formally empty shell has one too.", "Energies are from the Fermi level, and states are counted down to −12 eV, or −17 for Zr 4d, Ge 4s, Ge 4p and C 2p. A shell may have gaps between its marks, so its centre is a mean and needn't be a level. Weight in a distant band can pull a mark far out, and the centre too.", "Densities of states are of both spins, and are converged to about 5%, except beside narrow peaks and in dips. Those at the Fermi level are averaged over about 0.1 eV, so beside a steep edge they take in its tail.", "The rest of the states lies in shells that aren't named, such as most elements' outer s, or in no orbital, as between the atoms. Most metals' empty p shells aren't projected on, so their neighbours' counts and shares take in part of that weight.", "These states are calculated without spin–orbit coupling, which would split Au 5d."], "values": {"filled_shells": {"Zr 4d": {"electrons_per_atom": 2.9, "centre_eV": null, "lower_mark_eV": null, "upper_mark_eV": -0.4}, "Au 5d": {"electrons_per_atom": 9.6, "centre_eV": -4.81, "lower_mark_eV": -5.6, "upper_mark_eV": -3.4}, "Ge 4s": {"electrons_per_atom": 1.5, "centre_eV": -8.54, "lower_mark_eV": -9.9, "upper_mark_eV": -5.4}, "Ge 4p": {"electrons_per_atom": 2.8, "centre_eV": -2.6, "lower_mark_eV": -5.4, "upper_mark_eV": -1.1}, "C 2p": {"electrons_per_atom": 3.3, "centre_eV": -3.24, "lower_mark_eV": -4.5, "upper_mark_eV": -2.3}}, "states_at_the_fermi_level_per_eV_per_atom": 0.46, "mean_states_per_eV_per_atom_in_ranges_from_the_fermi_level": {"−1.5 to 0 eV": 0.42, "−0.3 to 0 eV": 0.51, "0 to 0.3 eV": 0.5, "0 to 1.5 eV": 0.44}, "shares_at_the_fermi_level_percent": {"Zr 4d": 67, "Ge 4p": 5, "C 2p": 5, "Au 5d": 2, "the rest": 20}, "states_at_the_fermi_level_per_eV_per_atom_of_its_element": {"Zr 4d": 0.62, "Au 5d": 0.078, "Ge 4s": 0.01, "Ge 4p": 0.2, "C 2p": 0.093}}, "structure": {"cell": {"a": 3.342, "c": 13.889}, "sites": [["Zr", "2g", 0, 0, 0.3452], ["Zr", "2h", "1/3", "2/3", 0.1608], ["Au", "1a", 0, 0, 0], ["Ge", "1d", "1/3", "2/3", 0.5], ["C", "2i", "2/3", "1/3", 0.254]], "relaxed_in": "r²SCAN", "starting_structure": "a calculated one from the Open Quantum Materials Database"}, "ground_state": {"method": "r²SCAN", "program": "our DFT code", "energy_above_hull_meV_per_atom": 77, "magnetic_order": "none"}, "notes_on_the_results": {"notes": ["Part of Zr 4d lies far down, among the s bands, which pull its lower mark down to −7.6 eV, and can pull its centre too, which comes out at −2.72 eV, so neither is given as a value.", "Within 1.5 eV of the Fermi level the density of states, per eV and atom and averaged over about 0.1 eV, is highest (0.65) at +1.10 eV. It stays above half of that from +0.63 to +1.33 eV. Within 1.5 eV of the Fermi level it is lowest (0.26) at +1.40 eV."]}, "run_times": {"this_property": ["Our DFT code, r²SCAN single point with density of states (8 atoms, 432 k-points, 2,645-point k-mesh for the density of states): 59 s on 4 vCPUs (AMD EPYC)."]}}